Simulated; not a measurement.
{"formula": "AgGaS2", "space_group": "I-42d", "property": "surface energy and band edges", "of": {"face": "(1 0 2)", "termination": "S, with Ag2Ga2S2 at 0.15 Å beneath it as cut"}, "method": {"name": "r²SCAN on a slab, with HSE06 for the band edges that are marked so", "program": "dft", "known_error": "In our tests on ten faces, ionisation energies were on average 0.4 eV off in HSE06 and 0.8 in r²SCAN, and up to 1.1 and 1.7 too low (MgO), and seven faces' affinities 0.3 and 0.4 eV off on average, and up to 0.9 and 1.2; the surface energy is untested."}, "notes": ["The band edges are the crystal's own, and leave out the face's states in the gap.", "The cut breaks 4.5 Ag–S (2.56 Å) and 4.5 Ga–S (2.29 Å) bonds per nm², for the two new faces together.", "The slab is bare and stoichiometric. A learned potential (PET-OMat) chose its cut and starting positions, from which r²SCAN relaxed it, with its middle held. A reconstruction may have been missed.", "The remaining notes are on the crystal's structure and ground state.", "r²SCAN puts Cu's and Ag's filled d levels too high, so such a compound's gap is typically 0.6 to 1.1 eV too narrow, and can close."], "structure": {"cell": {"a": 5.756, "c": 10.391}, "sites": [["Ag", "4a", 0, 0, 0], ["Ga", "4b", 0, 0, 0.5], ["S", "8d", 0.2893, 0.25, 0.125]], "relaxed_in": "r²SCAN", "starting_structure": "a measured one from the Crystallography Open Database", "slab": {"atoms": 72, "thickness_A": 17.4, "surface_cell": {"a": 5.76, "b": 15.51, "gamma": 90.0}}}, "values": {"surface_energy_J_per_m2": 0.5, "ionisation_energy_eV": 6.06, "electron_affinity_eV": 4.49, "ionisation_energy_hse06_eV": 6.53, "electron_affinity_hse06_eV": 4.28, "gap_at_face_eV": 1.28, "filled_surface_states_above_valence_top_eV": 0.28, "tensile_surface_stress_averaged_over_directions_N_per_m": 0.2, "outer_atoms_move_out_from_slab_middle_A": {"S": 0.34}}, "ground_state": {"method": "r²SCAN", "program": "dft", "energy_above_hull_meV_per_atom": 0, "magnetic_order": "none"}, "run_times": {"this_property": ["The learned potential PET-OMat, first guess at the structure, which DFT may not use (8 atoms): 10 s on 4 vCPUs (AMD EPYC).", "The learned potential PET-OMat, screening and relaxations of candidate slabs, 3 runs (at most 128 atoms): from 42 s (1 face) to 3.9 min (13 faces) on 16 vCPUs (Intel Xeon), summing to 5.6 min.", "r²SCAN relaxation in a fixed cell, 6 runs (cell with vacuum): from 16 s (24 atoms, 9 k-points, 4 steps) to 77 s (72 atoms, 6 k-points, 6 steps) on 16 vCPUs, summing to 3.4 min.", "r²SCAN single point, 7 runs: from 8 s (8 atoms, 80 k-points) to 52 s (24 atoms, 16 k-points, cell with vacuum) on 4 vCPUs (AMD EPYC), summing to 2.8 min.", "r²SCAN single point, 6 runs (cell with vacuum): from 12 s (24 atoms, 16 k-points) to 53 s (72 atoms, 8 k-points) on 16 vCPUs (AMD EPYC), summing to 2.6 min.", "r²SCAN single point with band energies, 3 runs (cell with vacuum): from 51 s (32 atoms, 16 k-points, bands at 29 k-points) to 2.0 min (72 atoms, 8 k-points, bands at 18 k-points) on 16 vCPUs (AMD EPYC), summing to 3.7 min.", "r²SCAN single point with band energies (8 atoms, 75 k-points, bands at 1 k-point): 6 s on 4 vCPUs (AMD EPYC).", "HSE06 single point with band energies (8 atoms, 75 k-points, bands at 1 k-point): 16 s on 16 vCPUs (AMD EPYC).", "HSE06 single point, 3 runs (cell with vacuum): from 3.1 min (24 atoms, 4 k-points) to 33 min (48 atoms, 3 k-points) on 16 vCPUs (AMD EPYC), summing to 40 min.", "Together these used 15 vCPU-hours.", "These runs were for 3 cuts of its faces together."]}}